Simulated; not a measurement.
{"formula": "MgMn5Cl12", "space_group": "C2/m", "property": "magnetic ground state among collinear orders", "method": {"name": "r²SCAN+U+rVV10 (U = 1.7 eV on Mn)", "program": "dft", "known_error": "On oxides and halides with a U in our tests, it told rightly whether a magnet has a net moment or is an antiferromagnet in 158 of 184, missed measured ordered moments by 0.3 μB on average, and gave an order to 10 of 11 that really have none. Its competing phases and elements may have used any of our builds. Put on one zero, their energies agreed within 0.13 meV per atom in nine of ten, but about one magnetic run in fifty ended in another state."}, "notes": ["The moments are spins alone, and a site's is that within a sphere whose radius is about 0.4 of its atom's shortest bond.", "A label such as Mn1 counts that element's sites, in the structure's order.", "In our tests on five chlorides and bromides, the gap in r²SCAN with a U was up to 1.5 eV too narrow."], "caution": "Some of these results are doubtful; see the notes after them.", "structure": {"cell": {"a": 6.374, "b": 11.039, "c": 11.821, "beta": 100.35}, "sites": [["Mg", "2a", 0, 0, 0], ["Mn", "2d", 0, 0.5, 0.5], ["Mn", "4g", 0, 0.3333, 0], ["Mn", "4h", 0, 0.1667, 0.5], ["Cl", "4i", 0.1268, 0, 0.3802], ["Cl", "4i", 0.2891, 0, 0.8814], ["Cl", "8j", 0.2038, 0.1643, 0.1186], ["Cl", "8j", 0.1266, 0.3333, 0.3798]], "relaxed_in": "r²SCAN+U+rVV10 (U = 1.7 eV on Mn)", "starting_structure": "a guess, made by putting other elements into another crystal's structure, and relaxing or resizing it with learned potentials"}, "values": {"magnetic_order": "ferrimagnetic", "kind_of_order_is_decided_in_this_method": false, "net_moment_μB_per_formula_unit": 5.0, "magnetisation_T": 0.14, "site_moments_μB": {"Mn1": 4.5, "Mn2": -4.5, "Mn3": 4.5, "Cl1": 0.08, "Cl2": -0.05, "Cl3": -0.05, "Cl4": 0.08}, "list_of_orders": [{"order": "the ground state's order (spins opposed in none of the Mn1–Mn3 pairs at 3.68 Å, none of the Mn2–Mn2 pairs at 3.68 Å and all of the Mn1–Mn2 pairs at 6.19 Å)", "energy_meV_per_magnetic_atom": -0.4}, {"order": "spins opposed in none of the Mn1–Mn3 pairs at 3.68 Å, none of the Mn2–Mn2 pairs at 3.68 Å and half of the Mn1–Mn2 pairs at 6.19 Å", "energy_meV_per_magnetic_atom": -0.2}, {"order": "parallel spins", "energy_meV_per_magnetic_atom": 0}, {"order": "spins opposed in all of the Mn1–Mn3 pairs at 3.68 Å, none of the Mn2–Mn2 pairs at 3.68 Å and none of the Mn1–Mn2 pairs at 6.19 Å", "energy_meV_per_magnetic_atom": 0.8}]}, "ground_state": {"method": "r²SCAN+U+rVV10", "program": "dft", "energy_above_hull_meV_per_atom": 1}, "notes_on_the_results": {"notes": ["By their coarse meshes of k-points, the list's energies can be several meV off.", "The magnetic order is undecided, since the lowest states are too close to rank with confidence. One of them has opposed spins and no net moment, and the values are for another. Spins are parallel out to 3.68 Å, and opposed in all of the Mn1–Mn2 pairs at 6.19 Å and in all of the Mn2–Mn3 pairs at 6.19 Å.", "This is the lowest state found from 35 collinear starts. The list's distances and energies, per Mn, are from rougher runs with fewer k-points, on the structure relaxed from parallel spins. With the full k-points, and relaxed only where that promised a gain, this state lies 0.4 meV per Mn below parallel spins. Relaxing this order promised next to no gain, so its structure is the one to which the parallel start relaxed. In the rougher runs, an opposed order at +1.0 meV per Mn has a gap in r²SCAN+U+rVV10 that is 0.51 eV wider than parallel spins'. The list leaves out further states, from +0.1 up."]}}